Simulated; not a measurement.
{"formula": "NiMn5O12", "space_group": "C2/m", "property": "magnetic ordering temperature, exchange couplings and magnons", "method": {"name": "r²SCAN+U+rVV10 (U = 2.4 eV on Ni and 1.7 eV on Mn) fit to collinear orders' energies, with a classical Monte Carlo", "program": "The DFT code and UppASD 6.0.2", "known_error": "On oxides and fluorides with a U it was mostly too low, and came within a quarter of the measured ordering temperature for 7 of 9 in our first test but only 1 of 11 in a second, where it gave 0.1 to 2 times the measured one, and it was far too high for a ferromagnetic iodide."}, "notes": ["The couplings are from the energies of collinear orders, with the relaxed crystal held. 25 runs were made, in cells of up to 36 atoms. The k-meshes have 24 to 60 points.", "The Curie–Weiss temperature is much rougher than an ordering temperature, and can have the wrong sign where couplings compete.", "A coupling's neighbours are the number of such pairs that an atom of its first site has, on average.", "With the same couplings, quantum spins S would have mean-field and Curie–Weiss temperatures (S + 1)/S times as large as these classical ones.", "With a U the couplings and magnons may still be too strong. Classical spins order too low, which can hide that in the temperature.", "An element's sites are numbered as they come in the structure.", "The remaining notes are on the crystal's structure and ground state.", "In our tests on oxides, the gap in r²SCAN with a U missed measured ones by 0.5 eV on average, and was about as often too wide as too narrow.", "r²SCAN+U+rVV10 can choose the wrong magnetic order, or give one to a crystal that really has none."], "caution": "Some of these results are doubtful; see the notes after them.", "values": {"curie_temperature_K": 63, "mean_field_temperature_K": 131, "curie_weiss_temperature_K": 99, "model_keeps_the_order": true, "magnon_bandwidth_meV": 39, "mean_spins_with_what_they_induce_μB": {"Mn1": 3.0, "Mn2": 3.0, "Mn3": 3.0}, "chief_couplings": [{"pair": "Mn1–Mn3", "distance_Å": 2.85, "neighbours": 4, "J_meV": 6.68}, {"pair": "Mn1–Mn3", "distance_Å": 2.85, "neighbours": 2, "J_meV": 1.44}, {"pair": "Mn2–Mn2", "distance_Å": 2.85, "neighbours": 2, "J_meV": 3.31}, {"pair": "Mn2–Mn2", "distance_Å": 4.93, "neighbours": 4, "J_meV": 1.65}, {"pair": "Mn3–Mn3", "distance_Å": 2.85, "neighbours": 2, "J_meV": 6.52}, {"pair": "Mn3–Mn3", "distance_Å": 2.85, "neighbours": 1, "J_meV": 4.63}, {"pair": "Mn1–Mn1", "distance_Å": 4.93, "neighbours": 4, "J_meV": 1.77}]}, "structure": {"cell": {"a": 4.934, "b": 8.546, "c": 8.959, "beta": 100.58}, "sites": [["Ni", "2a", 0, 0, 0], ["Mn", "2d", 0, 0.5, 0.5], ["Mn", "4g", 0, 0.3333, 0], ["Mn", "4h", 0, 0.1666, 0.5], ["O", "4i", 0.1307, 0, 0.3921], ["O", "4i", 0.2929, 0, 0.8932], ["O", "8j", 0.1999, 0.1643, 0.1068], ["O", "8j", 0.1306, 0.3333, 0.3918]], "relaxed_in": "r²SCAN+U+rVV10 (U = 2.4 eV on Ni and 1.7 eV on Mn)", "starting_structure": "a calculated one from the Alexandria database"}, "ground_state": {"method": "r²SCAN+U+rVV10", "program": "dft", "energy_above_hull_meV_per_atom": 110, "magnetic_order": "ferromagnetic"}, "notes_on_the_results": {"notes": ["They are fitted to E = −Σ J e·e over pairs of unit vectors, so a positive J favours parallel spins. There are 16 couplings, out to 5.5 Å, which take in those of longer bonds. Of the couplings, 9 are too small to tell from none, and taken as none. The fit has no separate term for 2 bonds within that reach, the shortest at 5.50 Å, so their couplings are either missing or taken in by others. The fit misses the energies by 0.77 meV per spin, where those energies span 24 meV per spin. With only 7 of the couplings it misses by 1.2, so the others may be standing in for something else, and the results are rough.", "All of one atom's couplings add up to: Mn1 +36.7, Mn2 +13.2, Mn3 +32.5 meV.", "In the model this order is stable against every small turn, so no spiral, canting or other order lies lower.", "In one direction its order has next to no stiffness, since its layers or chains are hardly coupled or since couplings cancel, and a lone layer or chain of such spins never quite orders. So the Monte Carlo's figure is only an estimate: the temperature at which the order spreads across the finite sample that was simulated, or across one of its layers. Whether and where the real crystal orders would depend on its anisotropy and on quantum fluctuations, which are left out.", "The magnons are from linear spin-wave theory without anisotropy, and some spins twist almost freely, at least in one direction, so no stiffness is given for the long waves."]}, "run_times": {"this_property": ["r²SCAN+U+rVV10 single point, 25 runs (spin-polarised): from 7 s (18 atoms, 60 k-points) to 29 s (36 atoms, 36 k-points) on 16 vCPUs (AMD EPYC), summing to 7.3 min.", "UppASD, classical Heisenberg Monte Carlo temperature scan with the model's ground state and spin waves (5 spins and 17 couplings per cell, supercells of some thousands of spins): 28 s on 16 vCPUs (Intel Xeon).", "Together these used 2.1 vCPU-hours."]}}